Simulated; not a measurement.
{"formula": "CaYAg2Ga4", "space_group": "Amm2", "property": "Bader charges", "method": {"name": "r²SCAN, with Bader's analysis of the density", "program": "our DFT code", "known_error": "In our tests on over 100 crystals, our DFT code's and VASP's mean charges of an element differed by 0.01 e in the median, and by about 0.3 e at most, in perchlorates, where our DFT code's match a calculation with all the electrons."}, "notes": ["Sites are numbered by element in the order of the structure's list, and are given only where an element's atoms differ by 0.05 e or more.", "A Bader charge is not an oxidation state: in a salt it's usually smaller, and in an alloy it also counts how the atoms share the space.", "Our own script averages the atoms' charges, and gives any maximum of the density on a bond between two like atoms of a non-metal or metalloid to those atoms.", "Electrons between the atoms, as in an electride, count as an atom's unless the density has a maximum there."], "structure": {"cell": {"a": 6.636, "b": 4.552, "c": 10.376}, "sites": [["Ca", "2a", 0, 0, 0], ["Y", "2b", 0.5, 0, 0.1906], ["Ag", "2a", 0, 0, 0.2953], ["Ag", "2b", 0.5, 0, 0.8936], ["Ga", "4c", 0.196, 0, 0.7116], ["Ga", "4c", 0.3073, 0, 0.4748]], "relaxed_in": "r²SCAN", "starting_structure": "a calculated one from the Open Quantum Materials Database"}, "values": {"mean_charges_e": {"Ca": 1.37, "Y": 1.65, "Ag": -0.75, "Ga": -0.38}, "charges_of_unlike_sites_e": {"Ag1": -0.71, "Ag2": -0.8}, "mean_basin_volumes_Å3": {"Ca": 13.7, "Y": 16.4, "Ag": 22.5, "Ga": 20.4}}, "ground_state": {"method": "r²SCAN", "program": "our DFT code", "energy_above_hull_meV_per_atom": 48, "magnetic_order": "none"}, "run_times": {"this_property": ["Our DFT code, r²SCAN single point with Bader charges (8 atoms, 576 k-points): 51 s on 4 vCPUs (AMD EPYC)."]}}